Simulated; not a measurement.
{"formula": "Rb4K2BiAs", "space_group": "P-6m2", "property": "relaxed structure and formation energy", "method": {"name": "r²SCAN+rVV10", "program": "dft"}, "notes": ["A learned potential took the relaxation's first steps, and DFT finished it. No distortion of lower symmetry was looked for, except any that an order of spins or orbitals brings, so the crystal may be unstable against one.", "The hull is built from a list of measured and predicted phases of these elements, in the same method. Most of those were relaxed by a learned potential and then loosely by DFT, which in a few left the potential's cell as it was.", "Without spin–orbit coupling, which lowers free atoms of Tl, Pb, Bi and Po, the cohesive energy is too high.", "A label such as Rb1 counts that element's sites, in the structure's order.", "Our list of phases has no other structure of this formula, so none was compared.", "Without spin–orbit coupling, the gap in r²SCAN+rVV10 of a compound of Pb, Bi or Po can be far wider than the real one, as it is in PbTe and Bi₂Te₃.", "With spin–orbit coupling a gap in r²SCAN+rVV10 is usually too narrow, so it needn't be nearer the real one than the gap without."], "caution": "Some of these results are doubtful; see the notes after them.", "structure": {"cell": {"a": 6.041, "c": 11.082}, "sites": [["Rb", "2g", 0, 0, 0.3403], ["Rb", "2h", "1/3", "2/3", 0.1752], ["K", "1e", "2/3", "1/3", 0], ["K", "1f", "2/3", "1/3", 0.5], ["Bi", "1a", 0, 0, 0], ["As", "1d", "1/3", "2/3", 0.5]], "relaxed_in": "r²SCAN+rVV10", "before_relaxation": {"source": "a calculated one from the Open Quantum Materials Database", "space_group": "P-6m2", "cell": {"a": 6.153, "c": 11.315}, "sites": [["Rb", "2g", 0, 0, 0.3387], ["Rb", "2h", "1/3", "2/3", 0.177], ["K", "1e", "2/3", "1/3", 0], ["K", "1f", "2/3", "1/3", 0.5], ["Bi", "1a", 0, 0, 0], ["As", "1d", "1/3", "2/3", 0.5]]}}, "values": {"formation_energy_eV_per_atom": -0.462, "energy_above_hull_meV_per_atom": 12, "cohesive_energy_eV_per_atom": 1.81, "band_gap_eV": 0.26, "gap_is_direct": false, "least_direct_gap_eV": 0.35, "density_g_per_cm3": 3.34, "volume_Å3_per_atom": 43.78, "magnetic_order": "none", "formation_energy_with_spin_orbit_eV_per_atom": -0.459, "band_gap_with_spin_orbit_eV": 0.0, "states_at_fermi_level_with_spin_orbit_per_eV_per_atom": null, "dimensions_of_bonding": 3, "is_polar": false, "nearest_neighbours_Å": {"K–As": 3.49, "K–Bi": 3.49, "Rb–Rb": 3.54, "Rb–As": 3.6}, "neighbours": {"Rb1": "4 Rb (1 at 3.54 and 3 at 3.94 Å), 1 Bi at 3.77 Å, 3 As at 3.91 Å and 3 K at 3.91 Å", "Rb2": "1 As at 3.60 Å, 4 Rb (1 at 3.88 and 3 at 3.94 Å), 3 K at 3.99 Å and 3 Bi at 3.99 Å", "K1": "3 Bi at 3.49 Å and 6 Rb at 3.99 Å", "K2": "3 As at 3.49 Å and 6 Rb at 3.91 Å", "Bi": "3 K at 3.49 Å and 8 Rb (2 at 3.77 and 6 at 3.99 Å)", "As": "3 K at 3.49 Å and 8 Rb (2 at 3.60 and 6 at 3.91 Å)"}, "lowest_mixture_of_other_formulas": [{"formula": "Rb2KAs", "space_group": "P6_3/mmc", "share_of_atoms": 0.5, "formation_energy_eV_per_atom": -0.447, "structure_is_from": "OQMD"}, {"formula": "Rb3Bi", "space_group": "Fm-3m", "share_of_atoms": 0.25, "formation_energy_eV_per_atom": -0.48, "structure_is_from": "the Materials Project"}, {"formula": "RbK2Bi", "space_group": "Fm-3m", "share_of_atoms": 0.25, "formation_energy_eV_per_atom": -0.521, "structure_is_from": "the Materials Project"}], "energy_above_that_mixture_meV_per_atom": 12}, "notes_on_the_results": {"notes": ["The values with spin–orbit coupling rest on a further run, with no atom moved. All the others leave it out. Its states at the Fermi level have no value with spin–orbit coupling, since the mesh of k-points doesn't resolve so few.", "With a gap as narrow as this crystal's, r²SCAN+rVV10 can put the wrong valley lowest, as it does in Ge.", "The formation energy is relative to bcc Rb, bcc K, rhombohedral Bi and grey As.", "No moments survive from a start with parallel spins.", "The band gap is indirect, from M to Γ. The least direct gap lies at Γ.", "With spin–orbit coupling any gap is at most 0.05 eV."], "on_the_method": {"known_error": "On compounds with a large volume per atom in our tests, it missed measured formation enthalpies by 0.06 eV per atom and volumes by 1.7% on average. Its competing phases and elements may have used any of our builds. Put on one zero, their energies agreed within 0.13 meV per atom in nine of ten, but about one magnetic run in fifty ended in another state."}}, "run_times": {"relaxation_and_ground_state": ["The learned potential PET-MAD, first guess at the structure, which DFT may not use (8 atoms): 12 s on 4 vCPUs (AMD EPYC).", "r²SCAN+rVV10 single point, 4 runs (8 atoms): from 5 s (48 k-points) to 12 s (32 k-points, spin-polarised) on 4 vCPUs, summing to 32 s.", "r²SCAN+rVV10 relaxation (8 atoms, 75 k-points, 6 steps): 18 s on 4 vCPUs (Intel Xeon).", "r²SCAN+rVV10 relaxation (8 atoms, 144 k-points, 2 steps): 5 s on 16 vCPUs (AMD EPYC).", "r²SCAN+rVV10 single point with band energies (8 atoms, 75 k-points, bands at 56 k-points): 15 s on 16 vCPUs (Intel Xeon).", "r²SCAN+rVV10 single point with band energies (8 atoms, 75 k-points, bands at 21 k-points): 8 s on 4 vCPUs (AMD EPYC).", "r²SCAN+rVV10+SOC single point with band energies (8 atoms, 48 k-points, bands at 9 k-points): 23 s on 16 vCPUs (Intel Xeon).", "r²SCAN+rVV10+SOC single point with density of states (8 atoms, 75 k-points, 600-point k-mesh for the density of states): 93 s on 16 vCPUs (Intel Xeon).", "Together these used 41 vCPU-minutes."]}}